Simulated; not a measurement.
{"formula": "CrFeRh4Ga2", "space_group": "P4/mmm", "property": "orbital make-up of the electronic states", "method": {"name": "r²SCAN, with Löwdin's projections of the states", "program": "our DFT code", "known_error": "In our tests on 61 crystals, our DFT code and VASP agreed within 0.05 eV on a centre and 1 point on a share nine times in ten, but another choice of orbitals often changes a share by 10 to 60% of itself, and typically moves a centre by 0.1 eV, or by 0.3 for an early metal's d and 0.7 for a metal's p."}, "notes": ["Our DFT code projects the states on free atoms' orbitals, made orthogonal by Löwdin's method, and our own script averages over energy, so counts and shares are approximate.", "A shell's centre is the mean energy of the middle 80% of its filled states, over all its element's atoms, and its marks are the means around their 10% and 90% points. Its count includes its share of the bonds, so a formally empty shell has one too.", "Energies are from the Fermi level, and states are counted down to −12 eV, or −17 for Cr 3d, Ga 4s and Ga 4p. A shell may have gaps between its marks, so its centre is a mean and needn't be a level. Weight in a distant band can pull a mark far out, and the centre too.", "Densities of states are of both spins, and are converged to about 5%, except beside narrow peaks and in dips. Those at the Fermi level are averaged over about 0.1 eV, so beside a steep edge they take in its tail.", "The rest of the states lies in shells that aren't named, such as most elements' outer s, or in no orbital, as between the atoms. Most metals' empty p shells aren't projected on, so their neighbours' counts and shares take in part of that weight.", "The remaining notes are on the crystal's structure and ground state.", "r²SCAN can give a metal moments that are too large, or that the real one lacks, and can choose the wrong order."], "structure": {"cell": {"a": 4.258, "c": 5.959}, "sites": [["Cr", "1a", 0, 0, 0], ["Fe", "1d", 0.5, 0.5, 0.5], ["Rh", "4i", 0, 0.5, 0.2528], ["Ga", "1b", 0, 0, 0.5], ["Ga", "1c", 0.5, 0.5, 0]], "relaxed_in": "r²SCAN", "starting_structure": "a calculated one from the Open Quantum Materials Database"}, "values": {"filled_shells": {"Cr 3d": {"electrons_per_atom": 4.9, "centre_eV": -2.03, "lower_mark_eV": -4.8, "upper_mark_eV": -0.4}, "Fe 3d": {"electrons_per_atom": 6.4, "centre_eV": -4.13, "lower_mark_eV": -5.7, "upper_mark_eV": -1.7}, "Rh 4d": {"electrons_per_atom": 8.4, "centre_eV": -3.09, "lower_mark_eV": -5.3, "upper_mark_eV": -1.3}, "Ga 4s": {"electrons_per_atom": 1.2, "centre_eV": -7.59, "lower_mark_eV": -9.2, "upper_mark_eV": -2.3}, "Ga 4p": {"electrons_per_atom": 2.3, "centre_eV": -4.16, "lower_mark_eV": -6.3, "upper_mark_eV": -1.4}}, "states_at_the_fermi_level_per_eV_per_atom": 0.24, "mean_states_per_eV_per_atom_in_ranges_from_the_fermi_level": {"−1.5 to 0 eV": 0.66, "−0.3 to 0 eV": 0.41, "0 to 0.3 eV": 0.41, "0 to 1.5 eV": 0.72}, "shares_at_the_fermi_level_percent": {"Cr 3d": 44, "Rh 4d": 41, "Ga 4p": 8, "Fe 3d": 2, "Ga 4s": 1, "the rest": 3}, "states_at_the_fermi_level_per_eV_per_atom_of_its_element": {"Cr 3d": 0.86, "Fe 3d": 0.04, "Rh 4d": 0.2, "Ga 4s": 0.006, "Ga 4p": 0.078}}, "ground_state": {"method": "r²SCAN", "program": "our DFT code", "energy_above_hull_meV_per_atom": 0, "magnetic_order": "ferromagnetic"}, "notes_on_the_results": {"notes": ["Within 1.5 eV of the Fermi level the density of states, per eV and atom and averaged over about 0.1 eV, is highest (1.18) at +1.10 eV. It stays above half of that from +0.28 to +1.33 eV. Within 1.5 eV of the Fermi level it is lowest (0.24) at the Fermi level."]}, "run_times": {"this_property": ["Our DFT code, r²SCAN single point with density of states (8 atoms, 384 k-points, 2,816-point k-mesh for the density of states, spin-polarised): 24 s on 16 vCPUs (AMD EPYC)."]}}